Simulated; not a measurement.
{"formula": "Cs", "space_group": "Fm-3m", "property": "sound speeds, the Debye temperature, and rough estimates of the thermal conductivity", "method": {"name": "Christoffel's equation for sound, starting from the crystal as relaxed in optB86b-vdW", "program": "VASP 6.6.1", "in_general": "The elastic constants, from strained cells in the ground state's own method, give the speeds and the Debye temperature. Cahill's model gives the conductivity of a glass, and Slack's formula a rough one for the crystal, with no scattering calculated and the anharmonicity guessed from Poisson's ratio. In our test on 51 measured crystals, with r²SCAN's elastic constants, Slack's was typically off by a factor of 2.6, either way. The ground state's own program gives the stresses. Our own scripts fit the elastic constants to them, and apply the published formulas."}, "caution": "Some of these results are doubtful; see the notes after them.", "structure": {"cell": {"a": 7.506}, "sites": [["Cs", "4a", 0, 0, 0]], "relaxed_in": "optB86b-vdW", "starting_structure": "a calculated one from the Materials Project"}, "values": {"longitudinal_sound_speed_of_a_polycrystal_in_km/s": null, "shear_sound_speed_of_a_polycrystal_in_km/s": null, "Debye_mean_of_the_sound_speeds_in_km/s": null, "highest_sound_speed_in_any_direction_in_km/s": null, "lowest_sound_speed_in_any_direction_in_km/s": null, "acoustic_impedance_of_a_polycrystal_in_MRayl": null, "Debye_temperature_from_the_elastic_constants_in_K": null, "least_lattice_thermal_conductivity_at_300_K_by_Cahill's_model_in_W/(m_K)": null, "lattice_thermal_conductivity_at_300_K_by_Slack's_formula_in_W/(m_K)": null}, "notes_on_the_results": {"notes": ["Sound, from the elastic constants by VASP's optB86b-vdW: there are no speeds to give.", "Elastic constants in GPa (atoms relaxed under strains of about 2%): C₁₁ = 2.5, C₁₂ = 2.1, C₄₄ = 1.6.", "Hill's mean would give a bulk modulus of 2.2 GPa and a shear modulus of 0.7 GPa. Those may be far off, and don't count as results, since a strain in the proportions ε₁ = ε₂ = −0.5, ε₃ = 1 costs too little to tell whether the crystal is mechanically stable."]}, "run_times": {"this_calculation": ["The learned potential PET-OMat, finite-difference Hessian to precondition DFT's relaxation, 2 runs (1 atom): 1 s each on 4 vCPUs (AMD EPYC).", "VASP, optB86b-vdW relaxation in a fixed cell for the elastic constants, 2 runs (1 atom, 16×16×16 k-mesh, 1 step): 2.7 to 3.1 min each on 16 vCPUs (Intel Xeon).", "Together these used 93 vCPU-minutes."]}}